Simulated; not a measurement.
{"formula": "TiPtGa", "space_group": "P6_3/mmc", "property": "phonon-limited electrical resistivity", "method": {"name": "An attempt at harmonic phonons and their coupling to the electrons by linear response in r²SCAN, without spin–orbit coupling, and then at the Boltzmann equation, whose result our own script scales to the converged plasma energy", "program": "dft", "known_error": "In our tests it gave 0.35 to 1.6 times the measured resistivities of 37 compounds, and typically 0.85 times."}, "notes": ["Spin–orbit coupling is left out, which may matter with Pt.", "The remaining notes are on the crystal's structure and ground state.", "A real form can lie above another if it is made at high pressure or temperature. DFT can also misrank two forms, as r²SCAN puts rutile above anatase, and hcp Co above bcc."], "caution": "Some of these results are doubtful; see the notes after them.", "values": {"resistivity_300K_microohm_cm": null}, "structure": {"cell": {"a": 4.365, "c": 5.558}, "sites": [["Ti", "2a", 0, 0, 0], ["Pt", "2c", "1/3", "2/3", 0.25], ["Ga", "2d", "1/3", "2/3", 0.75]], "relaxed_in": "r²SCAN", "starting_structure": "a calculated one from the Materials Project"}, "ground_state": {"method": "r²SCAN", "program": "dft", "energy_above_hull_meV_per_atom": 17, "magnetic_order": "antiferromagnetic"}, "notes_on_the_results": {"notes": ["No value is given. The ground state has moments, which a run in PBEsol didn't keep, and this calculation is of the crystal without them.", "The run's numbers follow all the same. They may be far off.", "The DFT code relaxed the crystal again in r²SCAN, where its volume is 0.7% smaller and its cell's proportions change by 2%. Linear response gave its harmonic phonons and their coupling to the electrons, on a mesh that stands for a supercell 13 Å wide. The electrons' smearing of 0.4 eV, with which the phonons were calculated, can hide a weak charge-density wave. For the sums over the Fermi surface, the phonons and their coupling were interpolated onto a much denser mesh.", "By the Boltzmann equation, phonons give a perfect crystal 20.7 μΩ cm at 300 K, as the inverse of its mean conductivity. It is 36.5 in the plane of a and b, and 11.1 along c.", "Carriers, in r²SCAN: a plasma energy of 5.67 eV, 0.53 states per eV per atom at the Fermi level, and a root mean square speed of 0.59 × 10⁶ m/s. The plasma energy is a root mean square over directions. It is 3.90 in the plane of a and b, and 8.12 along c.", "Scattering: λ = 0.49, and λ_tr = 0.58 with each collision counted by how much it turns the current. Half of λ_tr comes from phonons under 15.4 meV. The lifetime, by Drude's formula, is 7.36 fs.", "In μΩ cm, the resistivity is 1207 λ_tr over the square of the plasma energy in eV, times 0.96 for how fully 300 K excites the phonons, and times 0.99 for the rest: the current favours the states that scatter least, and the bands change within kT of the Fermi level. With only the temperature and the phonons' excitation changed, as in Ziman's formula, it rises by 0.360% per K at 300 K, and falls to 3.38 μΩ cm at 77 K, where that formula errs high. Half of the resistivity at 77 K comes from phonons under 13.9 meV.", "The mean free path, weighted by the current, is 4.98 nm. A square wire 8 nm wide along c, the best of three directions at right angles, would have 13.2 μΩ cm, if its walls scatter every electron diffusely. Wires in other directions may differ: in our two tests on cubic metals, they gave up to 7% more in NiAl, and about twice as much in ReO₃.", "By Drude's formula, the resistivity is scaled from the plasma energy on the Fermi surface's mesh to the converged one. The mean free path isn't scaled, and its change with the mesh isn't given. With an eighth of the points on the mesh for the Fermi surface, the resistivity comes out within 1%, and the wire's differs by 1%. The full mesh's density of states is within 3% of the converged one. The phonons' own mesh wasn't refined. The phonons were calculated directly at none of the wavevectors that would double the primitive cell, so an instability there could be missed.", "The remaining notes are on the crystal's structure and ground state.", "The crystal lies 17 meV per atom above another structure of this formula, one built by analogy with a form of HfPtGa, in space group P-62c.", "DFT often gives a metal weak moments that the real one lacks, so this one's may not be real.", "In its magnetic order, a distortion shifts atoms by up to 0.02 Å, which is averaged out in the structure that is given."]}, "run_times": {"this_property": ["r²SCAN single point, 2 runs (6 atoms): 3 s (108 k-points) and 9 s (1,089 k-points) on 4 vCPUs (AMD EPYC).", "r²SCAN relaxation, 2 runs (6 atoms): 11 s (567 k-points, 5 steps) and 15 s (1,089 k-points, 6 steps) on 4 vCPUs (AMD EPYC).", "r²SCAN DFPT electron–phonon coupling with its ground state, Boltzmann resistivity and Eliashberg equations (6 atoms, 9×9×9 k-mesh, 3×3×3 q-mesh, 20×20×20 fine k- and q-mesh): 11 min on 60 vCPUs (Intel Xeon).", "Together these used 11 vCPU-hours."]}}